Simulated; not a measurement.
{"formula": "Ce4As3", "space_group": "I-43d", "property": "relaxed structure and formation energy", "method": {"name": "r²SCAN+rVV10", "program": "dft", "known_error": "On compounds with a large volume per atom in our tests, it missed measured formation enthalpies by 0.06 eV per atom and volumes by 1.7% on average."}, "notes": ["A learned potential took the relaxation's first steps, and DFT finished it. No distortion of lower symmetry was looked for, except any that an order of spins or orbitals brings, so the crystal may be unstable against one.", "The hull is built from a list of measured and predicted phases of these elements, in the same method. Most of those were relaxed by a learned potential and then loosely by DFT, which in a few left the potential's cell as it was.", "The states at the Fermi level are averaged over about 0.1 eV.", "The formation energy is relative to fcc Ce and grey As.", "Our list of phases has no other structure of this formula, so none was compared.", "r²SCAN leaves the 4f electron of trivalent Ce at the Fermi level, which can make an insulator a metal. A partly filled 4f shell has several states in r²SCAN, and a calculation can end in one that is up to 0.1 eV per atom above the lowest.", "r²SCAN+rVV10 can give a metal moments that are too large, or that the real one lacks, and can choose the wrong order.", "The moment on Ce is the spin alone, without the orbital moment, which opposes the spin and is usually larger."], "caution": "Some of these results are doubtful; see the notes after them.", "structure": {"cell": {"a": 9.064}, "sites": [["Ce", "16c", 0.0688, 0.0688, 0.0688], ["As", "12a", 0.375, 0, 0.25]], "relaxed_in": "r²SCAN+rVV10", "before_relaxation": {"source": "a calculated one from the Materials Project", "space_group": "I-43d", "cell": {"a": 9.112}, "sites": [["Ce", "16c", 0.068, 0.068, 0.068], ["As", "12a", 0.375, 0, 0.25]]}}, "values": {"formation_energy_eV_per_atom": -1.453, "energy_above_hull_meV_per_atom": 19, "cohesive_energy_eV_per_atom": 5.25, "band_gap_eV": 0.0, "states_at_fermi_level_per_eV_per_atom": 0.5, "unenhanced_sommerfeld_coefficient_mJ_per_K2_per_mol_of_atoms": 1.17, "density_g_per_cm3": 7.0, "volume_Å3_per_atom": 26.6, "magnetic_order": "ferromagnetic", "kind_of_order_is_decided_in_this_method": false, "net_moment_μB_per_formula_unit": 6.68, "dimensions_of_bonding": 3, "is_polar": false, "nearest_neighbours_Å": {"Ce–As": 3.0}, "neighbours": {"Ce": "6 As (3 at 3.00 and 3 at 3.28 Å) and 5 Ce (3 at 3.51 and 2 at 3.93 Å) [CeAs₆ octahedron, angles 80 to 107°]", "As": "8 Ce (4 at 3.00 and 4 at 3.28 Å)"}, "lowest_mixture_of_other_formulas": [{"formula": "CeAs", "space_group": "Fm-3m", "share_of_atoms": 0.857, "formation_energy_eV_per_atom": -1.717, "structure_is_from": "the Materials Project"}, {"formula": "Ce", "share_of_atoms": 0.143}], "energy_above_that_mixture_meV_per_atom": 19}, "measured": ["Measured: density 7.028 g/cm³ (anti-Th3P4 type, X-ray diffraction)."], "notes_on_the_results": {"notes": ["Through its 6 As, Ce shares faces with 5 Ce, edges with 6 Ce, and corners with 15 Ce (Ce–As–Ce 132 to 160°).", "The relaxed crystal is itself among the listed phases, one from the Materials Project, and the Materials Project or the COD lists a sample in its space group.", "The magnetic order is undecided, since the states that were compared may fill their orbitals differently."]}, "run_times": {"relaxation_and_ground_state": ["r²SCAN+rVV10 single point, 4 runs (14 atoms): from 42 s (5×5×5 k-mesh, light settings) to 6.8 min (108 k-points, spin-polarised, light settings) on 4 vCPUs (AMD EPYC), summing to 19 min.", "r²SCAN+rVV10 single point, 6 runs (spin-polarised): from 3.1 min (14 atoms, 5×5×5 k-mesh, light settings) to 10 min (28 atoms, 54 k-points, light settings) on 16 vCPUs (AMD EPYC), summing to 36 min.", "r²SCAN+rVV10 single point (28 atoms, 128 k-points, spin-polarised): 82 min on 32 vCPUs (Intel Xeon).", "r²SCAN+rVV10 relaxation (14 atoms, 5×5×5 k-mesh, spin-polarised, 7 steps): 5.9 min on 16 vCPUs (AMD EPYC).", "r²SCAN+rVV10 relaxation, 2 runs (28 atoms, spin-polarised, 4 steps): 60 min (54 k-points) and 73 min (128 k-points) on 32 vCPUs (AMD EPYC).", "r²SCAN+rVV10 relaxation, with its SCF unconverged, 2 runs (28 atoms, spin-polarised): 18 min (54 k-points) and 40 min (128 k-points) on 16 vCPUs (AMD EPYC).", "r²SCAN+rVV10 single point, with its SCF unconverged (28 atoms, 128 k-points, spin-polarised): 35 min on 16 vCPUs (AMD EPYC).", "r²SCAN+rVV10 single point with band energies (14 atoms, 7×7×7 k-mesh, bands at 39 k-points, spin-polarised): 5.8 min on 16 vCPUs (AMD EPYC).", "Together these used 154 vCPU-hours."]}}